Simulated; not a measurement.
{"formula": "Ba2Ag3InAl4", "space_group": "P-4m2", "property": "Bader charges", "method": {"name": "r²SCAN, with Bader's analysis of the density", "program": "our DFT code", "known_error": "In our tests on over 100 crystals, our DFT code's and VASP's mean charges of an element differed by 0.01 e in the median, and by about 0.3 e at most, in perchlorates, where our DFT code's match a calculation with all the electrons."}, "notes": ["Sites are numbered by element in the order of the structure's list, and are given only where an element's atoms differ by 0.05 e or more.", "A Bader charge is not an oxidation state: in a salt it's usually smaller, and in an alloy it also counts how the atoms share the space.", "Our own script averages the atoms' charges, and gives any maximum of the density on a bond between two like atoms of a non-metal or metalloid to those atoms.", "Electrons between the atoms, as in an electride, count as an atom's unless the density has a maximum there."], "structure": {"cell": {"a": 4.623, "c": 11.355}, "sites": [["Ba", "2g", 0, 0.5, 0.2538], ["Ag", "1a", 0, 0, 0], ["Ag", "2g", 0, 0.5, 0.622], ["In", "1b", 0.5, 0.5, 0], ["Al", "1c", 0.5, 0.5, 0.5], ["Al", "1d", 0, 0, 0.5], ["Al", "2g", 0, 0.5, 0.8621]], "relaxed_in": "r²SCAN", "starting_structure": "a calculated one from the Alexandria database"}, "values": {"mean_charges_e": {"Ba": 1.22, "Ag": -1.35, "In": -0.68, "Al": 0.58}, "charges_of_unlike_sites_e": {"Ag1": -0.88, "Ag2": -1.59, "Al1": 0.76, "Al2": 0.75, "Al3": 0.4}, "mean_basin_volumes_Å3": {"Ba": 26.9, "Ag": 29.5, "In": 28.9, "Al": 17.9}}, "ground_state": {"method": "r²SCAN", "program": "our DFT code", "energy_above_hull_meV_per_atom": 95, "magnetic_order": "none"}, "run_times": {"this_property": ["Our DFT code, r²SCAN single point with Bader charges (10 atoms, 384 k-points): 26 s on 4 vCPUs (AMD EPYC)."]}}